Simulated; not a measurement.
{"formula": "CuSiP2", "space_group": "I-42d", "property": "optical response and colour of a metal", "method": {"name": "r²SCAN", "program": "dft", "known_error": "In our tests on 21 metals, its reflectance near 633 nm missed the measured one by 4 percentage points in the median, but by 19 to 28 in copper, TiN and AuAl₂, and in an earlier test by 38 in VN."}, "notes": ["The spectrum is that of independent particles, without local fields or spin–orbit coupling. The free electrons' damping isn't calculated, but taken as 0.1 eV. The transitions between bands are smeared by 0.1 eV, and their lifetimes, which would smooth peaks and dips, are left out.", "A reflectance is a flat surface's at normal incidence, and the colour is that of its mirror reflection in daylight. They and ε are means over polarisations. The film is free-standing and has that mean ε, and the sunlight is AM1.5G. The sphere is far smaller than the wavelength, and a value for a range is a mean over photon energy. The dip is the lowest clear local minimum from 390 to 750 nm, and its place is only rough.", "r²SCAN puts the filled d bands of Cu too high, so any transitions from them begin too low, in a true metal by some tenths of an eV.", "The lowest plasmon is taken as the first energy at which ε₁ rises through zero with an ε₂ under 2, or under 5 if that zero is sharp. The strongest peak of energy loss can lie far higher."], "values": {"unscreened_plasma_energy_of_free_electrons_eV": 3.93, "least_unscreened_plasma_energy_over_polarisations_eV": 3.8, "polarisation_of_plasmon_and_onset": "none, as they are those of the mean ε", "lowest_plasmon_eV": 1.98, "interband_onset_eV": null, "width_of_clear_window_above_plasmon_eV": 0.0, "reflectance_percent": {"450 nm": 26, "550 nm": 12, "633 nm": 27, "650 nm": 35}, "permittivity_at_633_nm": {"ε1": -0.4, "ε2": 2.9}, "dip_in_reflectance": {"wavelength_nm": 580, "reflectance_percent": 10}, "interband_ε2": {"0.5 eV": 42, "0.75 eV": 13, "1 eV": 9.0, "1.25 eV": 5.9, "1.5 eV": 9.4, "2 eV": 2.3, "3 eV": 4.3, "5 eV": 9.9}, "plasmonic_quality_−ε1/ε2_at_633_nm": 0.14, "colour_CIELAB": {"L*": 46, "a*": 16, "b*": -21, "C*": 26}, "sunlight_absorbed_by_an_opaque_piece_percent": 55, "daylight_through_a_10_nm_film_percent": 81, "width_of_hyperbolic_range_eV": 0.0, "absorption_of_a_small_sphere_in_water_um2_per_um3": {"400 to 700 nm": 12, "700 to 1350 nm": 16}, "mean_interband_ε2_from_800_to_2500_nm": 12}, "structure": {"cell": {"a": 5.259, "c": 10.255}, "sites": [["Cu", "4a", 0, 0, 0], ["Si", "4b", 0, 0, 0.5], ["P", "8d", 0.2485, 0.25, 0.125]], "relaxed_in": "r²SCAN", "starting_structure": "a calculated one from the Alexandria database"}, "ground_state": {"method": "r²SCAN", "program": "dft", "energy_above_hull_meV_per_atom": 68, "magnetic_order": "none"}, "notes_on_the_results": {"notes": ["The free electrons' plasma energy is 3.93 eV (3.8 across c and 4.2 along c). With the transitions between bands, the lowest plasmon lies at 1.98 eV, where the mean ε₁ rises through zero and ε₂, with the free electrons' part, is 2.7. With such a loss a zero counts only if its width is under a fifth of its energy, and this one's width is 0.34 eV. By axis, the lowest plasmons are: 2.00 eV (a zero at 1.35 eV is too damped) across c and 1.94 eV along c.", "Up to 8 eV, the mean ε₂ of the transitions between bands has local peaks of 9.4 at 1.5 eV and 17 at 3.9 eV. It is already over 1 at 0.3 eV, the lowest energy that is looked at, so no onset is given. It is over 1 at the plasmon, so no clear window, in which it would stay under 1, opens there.", "At 633 nm, by axis, ε is −0.71 + 3.4i across c and 0.21 + 1.9i along c. Depending on the polarisation, it reflects 31% across c and 17% along c, a contrast of 14 points.", "Between 0.5 and 5 eV, a small sphere of it in water absorbs with its most prominent peak at 1.88 eV, where its cross-section for each volume is 38 μm² per μm³ and ε is −0.92 + 2.5i for the polarisation that absorbs most. By 5 eV that cross-section has risen further, to 49. The sphere's plasmon needs ε₁ near −3.5 and a small ε₂.", "From 4.63 eV to 5.27 eV, ε₁ is negative for one polarisation and positive for another, and that is the widest of several such stretches. But to count as hyperbolic it has to be larger in size than ε₂ in both, and no such range is 0.05 eV wide. Within that stretch it comes nearest at 5.05 eV, where ε is −0.87 + 9.9i across c and 0.81 + 8.9i along c."]}, "run_times": {"this_property": ["r²SCAN single point with independent-particle optics (8 atoms, 432 k-points, 77 bands, k·p interpolation between the k-points): 50 s on 4 vCPUs (AMD EPYC)."]}}